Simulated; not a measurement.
{"formula": "K2SiS3", "space_group": "C2/m", "property": "relaxed structure and formation energy", "method": {"name": "r²SCAN+rVV10", "program": "dft", "known_error": "On compounds with a large volume per atom in our tests, it missed measured formation enthalpies by 0.06 eV per atom and volumes by 1.7% on average. Its competing phases and elements may have used any of our builds. Put on one zero, their energies agreed within 0.13 meV per atom in nine of ten, but about one magnetic run in fifty ended in another state."}, "notes": ["A learned potential took the relaxation's first steps, and DFT finished it. No distortion of lower symmetry was looked for, except any that an order of spins or orbitals brings, so the crystal may be unstable against one.", "The hull is built from a list of measured and predicted phases of these elements, in the same method. Most of those were relaxed by a learned potential and then loosely by DFT, which in a few left the potential's cell as it was.", "A label such as K1 counts that element's sites, in the structure's order.", "The formation energy is relative to bcc K, diamond Si and orthorhombic S₈.", "The gap in r²SCAN+rVV10 is typically 20 to 30% too narrow, by our tests."], "caution": "Some of these results are doubtful; see the notes after them.", "structure": {"cell": {"a": 12.833, "b": 6.613, "c": 9.18, "beta": 125.23}, "sites": [["K", "4i", 0.0824, 0, 0.3657], ["K", "4i", 0.3101, 0, 0.1884], ["Si", "4i", 0.3807, 0, 0.8168], ["S", "4g", 0, 0.2551, 0], ["S", "4i", 0.2039, 0, 0.7763], ["S", "4i", 0.3845, 0, 0.5942]], "relaxed_in": "r²SCAN+rVV10", "before_relaxation": {"source": "a calculated one, made by putting other elements into a structure from the Materials Project or the Crystallography Open Database and relaxing it with the learned potential PET-OMat", "space_group": "C2/m", "cell": {"a": 13.167, "b": 6.736, "c": 9.463, "beta": 125.56}, "sites": [["K", "4i", 0.0846, 0, 0.3706], ["K", "4i", 0.314, 0, 0.1882], ["Si", "4i", 0.382, 0, 0.8208], ["S", "4g", 0, 0.258, 0], ["S", "4i", 0.2072, 0, 0.7782], ["S", "4i", 0.3849, 0, 0.6027]]}}, "values": {"formation_energy_eV_per_atom": -1.31, "energy_above_hull_meV_per_atom": 0, "cohesive_energy_eV_per_atom": 3.96, "band_gap_eV": 3.07, "gap_is_direct": false, "least_direct_gap_eV": 3.17, "density_g_per_cm3": 2.11, "volume_Å3_per_atom": 26.51, "magnetic_order": "none", "dimensions_of_bonding": 3, "is_polar": false, "nearest_neighbours_Å": {"Si–S": 2.07, "K–S": 3.11}, "neighbours": {"K1": "7 S at 3.11 to 3.34 Å", "K2": "7 S at 3.20 to 3.71 Å [2 more S at 4.05 Å]", "Si": "4 S (1 at 2.07, 1 at 2.08 and 2 at 2.20 Å) [SiS₄ tetrahedron, angles 95 to 118°]", "S1": "2 Si at 2.20 Å (85° apart) and 4 K (2 at 3.34 and 2 at 3.71 Å)", "S2": "1 Si at 2.08 Å and 5 K at 3.11 to 3.34 Å", "S3": "1 Si at 2.07 Å and 5 K at 3.17 to 3.33 Å"}, "shortest_distances_of_other_pairs_Å": {"Si–Si": 2.97, "K–Si": 3.68}, "lowest_mixture_of_other_formulas": [{"formula": "K4SiS4", "space_group": "P-43n", "share_of_atoms": 0.5, "formation_energy_eV_per_atom": -1.392, "structure_is_by_analogy": true}, {"formula": "K2Si2S5", "space_group": "C2/c", "share_of_atoms": 0.5, "formation_energy_eV_per_atom": -1.167, "structure_is_from": "OQMD"}], "energy_above_that_mixture_meV_per_atom": -30}, "notes_on_the_results": {"notes": ["Through its 4 S, Si shares an edge with 1 Si. That count leaves out K.", "Another structure of this formula, one built by analogy with a form of K₂SnS₃, in space group P-1, is level with the crystal, and has nearly the same volume.", "The relaxed crystal is itself among the listed phases, one built by analogy with a form of Rb₂SiS₃.", "No moments survive from a start with parallel spins.", "The band gap is indirect, from Γ to the zone-boundary point k = (1, 0, −0.5). The least direct gap lies at the zone-boundary point k = (1, 0, −0.5). Here k is in the reciprocal axes of the conventional cell."]}, "run_times": {"relaxation_and_ground_state": ["r²SCAN+rVV10 single point, 2 runs (12 atoms): 10 s (36 k-points, spin-polarised) and 11 s (120 k-points) on 4 vCPUs.", "r²SCAN+rVV10 relaxation (12 atoms, 36 k-points, 6 steps): 10 s on 4 vCPUs (AMD EPYC 9R45).", "r²SCAN+rVV10 single point with band energies (12 atoms, 36 k-points, bands at 78 k-points): 5 s on 16 vCPUs (AMD EPYC).", "r²SCAN+rVV10 single point with band energies (12 atoms, 36 k-points, bands at 31 k-points): 16 s on 4 vCPUs (Intel Xeon).", "Together these used 4.5 vCPU-minutes."]}}